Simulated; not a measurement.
{"formula": "La3RhIn5", "space_group": "P-62m", "property": "plasma frequency and Fermi velocity", "method": {"name": "r²SCAN", "program": "The DFT code and BoltzTraP2 26.3.1", "known_error": "In our tests on 28 metals, its plasma frequencies missed the measured ones by 13% in the median and were mostly too high, most of all in the magnets Fe and FeSn, at 1.7 and 2.6 times the measured."}, "notes": ["BoltzTraP2 interpolated the bands from 190 irreducible k-points. The sums over the Fermi surface are at 300 K, without spin–orbit coupling. The plasma frequency is Drude's, unscreened. All electrons are taken to have one mean free path λ, which isn't calculated. Correlations that make electrons heavier are left out."], "values": {"plasma_frequency_eV": 2.39, "rms_fermi_velocity_1e5_m_per_s": 3.6, "resistivity_times_mean_free_path_1e-16_ohm_m2": 33.0, "lowest_plasma_frequency_eV": 1.78, "highest_plasma_frequency_eV": 2.65, "resistivity_times_mean_free_path_along_best_axis_1e-16_ohm_m2": 27.1, "resistivity_times_mean_free_path_along_worst_axis_1e-16_ohm_m2": 58.3}, "structure": {"cell": {"a": 7.645, "c": 4.766}, "sites": [["La", "3f", 0.3867, 0, 0], ["Rh", "1a", 0, 0, 0], ["In", "2d", "1/3", "2/3", 0.5], ["In", "3g", 0.7676, 0, 0.5]], "relaxed_in": "r²SCAN", "starting_structure": "a calculated one from the Alexandria database"}, "ground_state": {"method": "r²SCAN", "program": "dft", "energy_above_hull_meV_per_atom": 0, "magnetic_order": "none"}, "notes_on_the_results": {"notes": ["The plasma frequency is 2.65 eV in the ab plane and 1.78 along c, with a root mean square of 2.39. On their own k-mesh, these sums have 0.45 states per eV and atom at the Fermi level.", "The resistivity times λ is 27.1 × 10⁻¹⁶ Ω m² in the ab plane and 58.3 along c, with a harmonic mean of 33.0."]}, "run_times": {"this_property": ["r²SCAN single point with band energies (9 atoms, 200 k-points, bands at 42 k-points): 18 s on 4 vCPUs (AMD EPYC).", "r²SCAN single point with band energies, 4 runs (9 atoms, 200 k-points): from 13 s (bands at 96 k-points) to 26 s (bands at 320 k-points) on 16 vCPUs (AMD EPYC), summing to 79 s.", "BoltzTraP2, band interpolation and Boltzmann transport, 3 runs (9 atoms, 7 bands): from 3 s (42 irreducible k-points) to 4 s (190 irreducible k-points) on 4 vCPUs (AMD EPYC), summing to 10 s.", "Together these used 23 vCPU-minutes."]}}